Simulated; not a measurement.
{"defect": "a vacancy of O", "place": "3.0 Å into the amorphous SiO₂ from interface 2, strained Si₀.₇₅Ge₀.₂₅(001) under SiO₂", "stack": "SiO₂ on strained Si₀.₇₅Ge₀.₂₅(001)", "series": ["the O vacancy in a stack of SiO₂ on strained Si₀.₇₅Ge₀.₂₅(001), by its depth at interface 2, strained Si₀.₇₅Ge₀.₂₅(001) under SiO₂"], "model": "The clean cell has 208 atoms and is 10.9 × 10.9 Å in the plane. It repeats 18 Å of Si₀.₇₅Ge₀.₂₅ and 12 Å of amorphous SiO₂, with no vacuum. In the plane the Si₀.₇₅Ge₀.₂₅ has r²SCAN's lattice constant of Si (a = 5.444 Å). The alloy is ordered, but its atoms that bond to the film's anions are all Si, and so are those that bear H. Its band edges are those of a 16-atom cell of another order, which in r²SCAN lay within 0.06 eV (about 10% of the gap) of the mean of six random 64-atom ones. The film is one small, fully bonded network of about 2.2 g/cm³, which stands in for the glass. The channel's atoms with one, two and three bonds to O number 2, 5 and 2 at interface 1, and 2, 5 and 0 at interface 2. The cell has the bonds of a model of SiO₂ on Si(001). That is one of 48 networks that were annealed by switching bonds under a model of springs, with six H atoms on chosen sorts of site. The learned potential PET-MAD relaxed the lowest, and r²SCAN chose among eight for a low energy, a clean gap, a small field in the channel and a usual density. The cell was aged until 47 anneals and pushes with PET-MAD proposed nothing that r²SCAN put 0.01 eV lower. r²SCAN then relaxed its atoms and its period. A real interface has many local structures, and this is only one. The disorder of so small a cell leaves a built-in field of about 0.5 V/nm in the film, in HSE06, which shifts its levels with depth. The alloy's order has two planes of pure Si and two of half Ge in turn, which a trend with depth will follow. The three planes beside interface 2 have no Ge.", "method": "Plane-wave PAW DFT in our DFT code, with waves that fade out about a cutoff of 510 eV and end at 561, the one k-point (¼, ¼, ¼) and 0.01 eV of Gaussian smearing. The meta-GGA r²SCAN and the screened hybrid HSE06 each relaxed all the atoms, at a fixed lattice. The learned potential PET-MAD, which knows no charge, relaxed 48 starts near this site and proposed 15 forms. Rough neutral single points, and then the relaxed states' orbitals, suggested which charges could be stable with the Fermi level between about -1.6 and 2.5 eV on HSE06's scale below. No charge past ±4 was tried, nor past ±2 in a cell that differs from the clean one only by an O atom or an added H. r²SCAN relaxed the likeliest forms, and some that were built by rule, with the charge +2, +1 or 0. In each charge that it held, it also relaxed any new form among the lowest two that another learned potential found from those forms and 32 or more distortions. That search had two rounds, whose starts and forms are counted together, repeats included. The second had more and other distortions, and handed up to twice as many forms to r²SCAN. HSE06 relaxed the lowest of them and further starts, with the charge 0. Each charge's lowest state was then solved again, in every functional, with a free spin and a search for lower electronic states. A charge counts only if it stays at the defect. Its periodic images are removed by this study's own solution of Komsa and Pasquarello's model, with a Gaussian charge and a fitted dipole between layers of calculated permittivity, lined up at the far atoms. As a check, HSE06 relaxed each state again in a cell of twice the area, without that search. A layer's band edges are calculated apart, in the same functional on a k-mesh, and lined up by the potential at its inner atoms. They are the bulk material's, and lack a thin layer's confinement, though a monolayer's are those of the lone sheet. A crystal's have r²SCAN's shift from spin–orbit coupling, which nothing else has, and a glass's lie in the tails of its bands. No energy has vibrations or temperature.", "known_errors": "Against 10 measured levels of dangling bonds at Si and SiC under SiO₂, HSE06 was 0.58 eV off on average (28% of the gap). That failed our check, as it did no better between like cases than predicting no change. On Si its +1/0 levels were on average 0.31 eV too low (28%), and its 0/−1 levels 0.13 eV too high (12%). On SiC those of a C adatom over a second-layer C, which may not be the measured centre, were 2.01 eV too high (62%). Against 46 measured levels of main-group defects in bulk crystals, placed in the middle of such stacks' channels, HSE06 gave a value for 43, and was 0.13 eV off on average (7% of the gap). That missed our marks, but beat predicting no change between like cases. Against 24 measured levels of transition metals placed likewise, HSE06 was 0.18 eV off on average (13% of the gap). That passed our check. Against 9 measured levels in insulators, which are less surely assigned, HSE06 gave a value for 7, and was 0.54 eV off on average (8% of the insulator's calculated gap), mostly too low. That missed our marks, but beat predicting no change between like cases. Against 36 measured valence offsets at insulators, HSE06 was 0.73 eV off on average (36% of their size), mostly too low. That missed our marks, but beat predicting no change between like cases. HSE06's isotropic hyperfine couplings were a median of 22% from 9 measured ones. That missed our marks, but beat predicting no change between like cases. A 4×4 k-mesh moved r²SCAN's formation energies of seven defects by up to 0.03 eV (about 1%) in a stack on Si that is 12 Å wide, and a Si vacancy's by 0.18 eV (about 5%) in one of 11 Å. The search for forms had one round unless the method says two, and it can miss a lower one, above all in a glass. After one round, a harder search put some charge over 0.1 eV lower in r²SCAN in 18 of 70 random defects, by 0.55 eV on average (19% of those formation energies) and up to 1.3. After two, a third round did so in 8 of 50 others, by 0.47 eV on average (23% of those formation energies) and up to 1.0. A state with fewer than two unpaired electrons had our DFT code's light search for lower electronic states, and its standard one lowered none of 180 such states. In 139 defects, VASP's r²SCAN levels on the same structures differed by 0.02 eV on average (0.8% of the first layer's HSE06 gap).", "notes": ["Other charges were tried only in r²SCAN, which gave none that HSE06 took up. This cell can't show a shallow level.", "The defect may have further levels in its own layer's wider gap, since a charge whose orbital lies in the bands of Si₀.₇₅Ge₀.₂₅ can't be kept on it here."], "conventions": "Edges, levels and orbitals count from each functional's own valence edge of Si₀.₇₅Ge₀.₂₅, where that layer comes nearest to the defect. A formation energy has the Fermi level there, and exchanges atoms with O₂ molecules. Atoms keep their numbers in the clean stack. The near atoms' places count from the defect's centre, with z across the layers. Each is at its periodic image nearest that, so a bond may cross the cell's edge. An IAO charge is an atom's charge in our DFT code's intrinsic atomic orbitals.", "the_site_in_the_clean_stack_in_HSE06": {"atoms": [{"atom": "O165", "bonds_angstrom": ["Si 1.625", "Si 1.627"], "bond_angles_degrees": [160.1], "iao_charge": -0.92}], "distances_between_its_neighbours_angstrom": [3.2]}, "band_edges_eV": {"HSE06": {"Si₀.₇₅Ge₀.₂₅": {"valence": 0.0, "conduction": 0.91}, "amorphous SiO₂": {"valence": -4.21, "conduction": 3.26}}, "HISS": {"Si₀.₇₅Ge₀.₂₅": {"valence": 0.0, "conduction": 1.17}, "amorphous SiO₂": {"valence": -4.73, "conduction": 3.82}}, "TASK": {"Si₀.₇₅Ge₀.₂₅": {"valence": 0.0, "conduction": 0.84}, "amorphous SiO₂": {"valence": -3.96, "conduction": 4.53}}, "r²SCAN": {"Si₀.₇₅Ge₀.₂₅": {"valence": 0.0, "conduction": 0.57}, "amorphous SiO₂": {"valence": -3.59, "conduction": 2.77}}, "G₀W₀ from HSE06, in the bulk crystal, on HSE06's scale, with no like correction to the defect's levels": {"known_error": "G₀W₀'s edges aren't shown to be better than the hybrids'. It has no vertex terms or vibrations, its gap of Si is 1.41 eV, or 26% over the 1.12 measured at room temperature, and a start from r²SCAN made seven crystals' gaps 6 to 15% narrower.", "Si₀.₇₅Ge₀.₂₅": {"valence": -0.55, "conduction": 0.63}}}, "lowest held charges as the Fermi level rises through the gap of Si₀.₇₅Ge₀.₂₅": {"HSE06": ["0"], "HISS": ["0"], "TASK": ["0"], "r²SCAN": ["0"]}, "charge_states": [{"charge": "0", "formation_energy_eV": {"HSE06": 6.11, "HISS": 6.62, "r²SCAN": 6.23}, "in_HSE06": {"net_spin_moment_mu_B": 0, "atoms": [{"atom": "Si116", "bonds_angstrom": {"O186": 1.635, "O194": 1.64, "O146": 1.648, "Si136": 2.623}, "bond_angles_degrees": [103.8, 103.8, 105.7, 109.2, 114.6, 118.7], "iao_charge": 1.39, "iao_charge_in_the_clean_stack": 1.85}, {"atom": "Si136", "bonds_angstrom": {"O150": 1.619, "O162": 1.643, "O189": 1.654, "Si116": 2.623}, "bond_angles_degrees": [97.5, 102.4, 103.7, 109.6, 112.8, 130.6], "iao_charge": 1.41, "iao_charge_in_the_clean_stack": 1.86}], "distances_across_the_defect_angstrom": {"Si116–Si136": 2.62}, "new_bonds_angstrom": {"Si116–Si136": 2.62}, "largest_move_of_a_host_atom_angstrom": {"within 5 Å": 0.31, "beyond": 0.15}, "included_correction_for_periodic_images_eV": 0.0, "near_atoms_angstrom": {"Si116": [-0.3, 1.29, -0.05], "Si136": [0.69, -1.12, -0.28], "O186": [-1.7, 1.49, 0.78], "O150": [-0.12, -1.94, -1.42], "O162": [2.2, -0.69, -0.76], "O146": [0.88, 2.19, 0.66], "O194": [-0.58, 2.06, -1.47], "O189": [0.96, -2.29, 0.86], "O156": [1.61, 0.8, 2.67], "Si139": [2.16, 1.88, 1.61], "O184": [-0.49, -0.72, 3.29], "Si142": [3.59, 0.01, -0.33], "O182": [-2.26, -1.12, -2.58], "O207": [3.33, 1.2, 0.73], "Si141": [-1.27, -2.39, -2.46], "Si128": [-3.28, 1.74, 1.05], "Si6": [0.63, 0.33, 3.89]}}, "change of HSE06's formation energy in a cell of twice the area, eV": 0.0}], "to_add_to_HSE06's_formation_energies_eV": {"with O from amorphous SiO₂ that is in equilibrium with the element Si": -4.29}, "charges_tried_and_not_held": {"r²SCAN": {"+2": "a hole lay in the stack's own filled states, wholly or in part"}}, "agreement_of_the_functionals": {"formation_energies_of_one_sign": "1 of 1"}, "run_times": ["r²SCAN relaxation in our DFT code, 20 runs (207 to 208 atoms): 37 to 714 s each on 16 vCPUs (AMD EPYC, Intel Xeon).", "search of the defect's forms with the learned potential PET-MAD, 2 runs (207 atoms): 278 to 408 s each on 16 vCPUs (AMD EPYC).", "r²SCAN single point with a search for lower states in our DFT code, 6 runs (207 to 208 atoms): 97 to 540 s each on 16 vCPUs (AMD EPYC, Intel Xeon).", "r²SCAN rough single points on the proposed forms in our DFT code, 3 runs (207 atoms): 75 to 120 s each on 16 vCPUs (AMD EPYC, Intel Xeon).", "relaxations with a learned potential, and not DFT, 6 runs (207 atoms): 6 to 11 s each on one shared H100.", "HSE06 relaxation in our DFT code (208 atoms): 221 s on 16 vCPUs (AMD EPYC).", "HSE06 single point with a search for lower states in our DFT code (208 atoms): 34 s on one H100.", "HSE06 relaxation in our DFT code, 3 runs (207 to 416 atoms): 13 to 40 s each on one H200.", "HSE06 single point with a search for lower states in our DFT code (207 atoms): 31 s on one H200.", "HISS single point with a search for lower states in our DFT code, 2 runs (207 to 208 atoms): 43 to 58 s each on one H200.", "TASK single point with a search for lower states in our DFT code, 2 runs (207 to 208 atoms): 91 to 133 s each on 16 vCPUs (AMD EPYC)."]}